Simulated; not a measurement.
{"formula": "Rb2CoPd2S4", "space_group": "Fmmm", "property": "relaxed structure and formation energy", "method": {"name": "r²SCAN+rVV10", "program": "dft"}, "notes": ["A learned potential took the relaxation's first steps, and DFT finished it. No distortion of lower symmetry was looked for, except any that an order of spins or orbitals brings, so the crystal may be unstable against one.", "The hull is built from a list of measured and predicted phases of these elements, in the same method. Most of those were relaxed by a learned potential and then loosely by DFT, which in a few left the potential's cell as it was.", "In our tests the cohesive energies of 22 transition metals missed by 0.4 eV per atom on average, and a compound carries its elements' errors in proportion.", "Our list of phases has no other structure of this formula, so none was compared.", "Its gap is called direct or indirect in the zone of the magnetic cell, which is twice as large as the crystal's primitive cell and folds its bands.", "r²SCAN's large moments can open a gap in a chalcogenide or pnictide of Fe, Co or Ni that is really a metal, as FeSe is, though a real gap may also be over twice as wide.", "r²SCAN+rVV10 can choose the wrong magnetic order, or give one to a crystal that really has none."], "values": {"formation_energy_eV_per_atom": -0.828, "energy_above_hull_meV_per_atom": 21, "cohesive_energy_eV_per_atom": 3.92, "band_gap_eV": 0.78, "gap_is_direct": false, "least_direct_gap_eV": 0.88, "density_g_per_cm3": 4.48, "volume_Å3_per_atom": 23.5, "magnetic_order": "antiferromagnetic", "kind_of_order_is_decided_in_this_method": true, "net_moment_μB_per_formula_unit": 0.0, "dimensions_of_bonding": 3, "is_polar": false, "nearest_neighbours_Å": {"Co–S": 2.22, "Pd–S": 2.35, "Rb–S": 3.47}, "neighbours": {"Rb": "8 S (4 at 3.47 and 4 at 3.57 Å)", "Co": "4 S at 2.22 Å [CoS₄ square, angles 86 to 94°]", "Pd": "4 S at 2.35 Å [PdS₄ square, angles 80 to 100°]", "S": "1 Co at 2.22 Å, 2 Pd at 2.35 Å and 4 Rb (2 at 3.47 and 2 at 3.57 Å)"}, "shortest_distances_of_other_pairs_Å": {"Co–Pd": 2.96, "Pd–Pd": 3.12, "Rb–Pd": 3.66, "Rb–Co": 3.79, "Rb–Rb": 3.95}, "lowest_mixture_of_other_formulas": [{"formula": "Rb2Pd3S4", "space_group": "Fddd", "share_of_atoms": 0.667, "formation_energy_eV_per_atom": -0.852, "structure_is_from": "the Materials Project"}, {"formula": "Rb2Co3S4", "space_group": "Ibam", "share_of_atoms": 0.333, "formation_energy_eV_per_atom": -0.841, "structure_is_from": "the Materials Project"}], "energy_above_that_mixture_meV_per_atom": 21}, "structure": {"cell": {"a": 6.238, "b": 10.057, "c": 13.486}, "sites": [["Rb", "8i", 0, 0, 0.34], ["Co", "4a", 0, 0, 0], ["Pd", "8e", 0.25, 0.25, 0], ["S", "16m", 0, 0.1606, 0.1124]], "relaxed_in": "r²SCAN+rVV10", "before_relaxation": {"source": "a calculated one, made by putting other elements into a structure from the Materials Project or the Crystallography Open Database and relaxing it with the learned potential PET-OMat", "space_group": "Fmmm", "cell": {"a": 6.409, "b": 10.006, "c": 14.132}, "sites": [["Rb", "8i", 0, 0, 0.3407], ["Co", "4a", 0, 0, 0], ["Pd", "8e", 0.25, 0.25, 0], ["S", "16m", 0, 0.1625, 0.1069]]}}, "notes_on_the_results": {"notes": ["Through its 4 S, Co shares edges with 4 Pd. Through its 4 S, Pd shares edges with 2 Co and 2 Pd. That count leaves out Rb.", "The formation energy is relative to bcc Rb, ferromagnetic fcc Co (lower in r²SCAN+rVV10 than its usual form), fcc Pd (ferromagnetic in r²SCAN+rVV10, unlike the real metal; the moments lower that metal by about 10 meV per Pd atom) and orthorhombic S₈."], "on_the_method": {"known_error": "On compounds with a large volume per atom in our tests, it missed measured formation enthalpies by 0.06 eV per atom and volumes by 1.7% on average. Its competing phases and elements may have used any of our builds. Put on one zero, their energies agreed within 0.13 meV per atom in nine of ten, but about one magnetic run in fifty ended in another state."}}, "run_times": {"relaxation_and_ground_state": ["r²SCAN+rVV10 single point, 7 runs (9 atoms): from 8 s (5×5×5 k-mesh, light settings) to 33 s (48 k-points, spin-polarised) on 4 vCPUs, summing to 1.7 min.", "r²SCAN+rVV10 single point, 15 runs (spin-polarised): from 6 s (18 atoms, 54 k-points, light settings) to 49 s (18 atoms, 64 k-points, light settings) on 16 vCPUs, summing to 3.9 min.", "r²SCAN+rVV10 relaxation, 3 runs (spin-polarised): from 8 s (9 atoms, 5×5×5 k-mesh, 6 steps) to 40 s (18 atoms, 108 k-points, 7 steps) on 16 vCPUs (AMD EPYC), summing to 72 s.", "r²SCAN+rVV10 single point with band energies, 3 runs (18 atoms, 96 k-points, spin-polarised): from 19 s (bands at 15 k-points) to 42 s (bands at 29 k-points) on 16 vCPUs, summing to 85 s.", "Together these used 1.9 vCPU-hours."]}}